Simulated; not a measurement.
{"film": "amorphous In–Zn oxide (In:Zn = 1:2)", "defect": "one added H", "method": "Plane-wave PAW DFT in VASP 6.6.1, with the potentials In_d, Ga_d_GW, Zn, O and H, at 450 eV, in a periodic amorphous cell of about 72 metal atoms, made self-consistent at the one k-point (¼, ¼, ¼). Each run begins with a rough one in PBEsol, which in a charged cell gives a BRMIX warning, as it starts from neutral atoms. Every run is a single point at a structure that r²SCAN relaxed in our DFT code, in a cell that a learned potential had quenched. A defect's structure is a minimum from a search about one site. It needn't be the lowest there, nor its charge the stable one. The cell has one defect for about 100 O, and a uniform background cancels any charge. Its O are matched to the perfect film's by the least movement, which also names any vacant site, and a distance from the defect is from the nearest of that site and its H. r²SCAN and LAK are meta-GGAs, and HSE06 is a screened hybrid. A quadrupole coupling, as NMR sees it, is C_Q = eQV_zz/h, where V_zz is the largest principal value in size of the electric field gradient at the nucleus, with the atoms at rest and no spin. η is that tensor's asymmetry, from 0 to 1, and near 1 the sign of C_Q means little. Q is 2.85783 for ²H, −25.58 for ¹⁷O, 772 for ¹¹⁵In, 107 for ⁷¹Ga and 122 for ⁶⁷Zn, in mb (Pyykkö, Mol. Phys. 116, 1328, 2018), the last good to 8%. The cores are frozen, so their polarisation is left out. The atoms described are any H, any hydroxyl's O, the nearest metal to any H on metal and, where electrons are trapped, the nearby metal or pair of metals whose spheres gain most s electrons in r²SCAN. Beside an H, those must also match the metals that hold the electrons in our DFT code. If that leaves no O or no metal, the most changed one is added, which is that within 4 Å whose 1s level the defect moves most, up or down. In, Ga and Zn count as bonded to O within 2.65, 2.35 and 2.5 Å, and to H within 2.45, 2.2 and 2.25, and H to O within 1.3.", "film's_making": "The film is modelled by 7 cubic, periodic and stoichiometric cells of 156 atoms, with no surface and no hydrogen of their own. A learned potential cooled each from a melt, at 10 K/ps from 1,900 to 700 K, at no pressure. 1 more of this film's cells was dropped for beginning to crystallise. r²SCAN relaxed the cells to zero pressure, though a cube keeps a shear stress of about 1 GPa, and aged them: it put a vacancy (neutral, and +2) or a proton at each O, or a hydride beside each metal atom, relaxed, undid that and relaxed again, and kept any form that was over 0.04 eV lower with no O–O or metal–metal bond. A wider search can still find lower ones. A sputtered or ALD film isn't made so, and its structure may differ.", "known_errors": "Against PySCF's r²SCAN with all electrons in 11 small molecules, the gradients at In, Ga and Zn were on average 10 to 12% too small with the usual potentials, and 2 to 4% with semicore ones, which free the next s and p shells. With either they were about 4% too small at O, and 3% too large at H. In four cells of amorphous InGaZnO₄, semicore potentials raised In's by 10%, Ga's by 9% and Zn's by 4%. No value here is corrected for that. In five defects' cells with the usual potentials, a cutoff of 600 eV or four k-points moved an element's in r²SCAN by under 1% on average. No larger cell was tried, and no second code has repeated a film.", "lab_check": "Against seven measured couplings of Zn, Ga and O in crystalline oxides and hydroxides, r²SCAN's median miss was 20%, which misses our bar of 15%, LAK's 20% and HSE06's 18%. r²SCAN's were 20 to 26% too small at three Ga, 43% at the one Zn, and up to 17% too large at three O. With semicore potentials, which we tried afterwards, its median miss was 18%. We found none at In or H, or in a film.", "series": "Quadrupole couplings: added H atoms in amorphous In–Zn oxide (In:Zn = 1:2)", "cell": {"name": "cell 7, site 103", "atoms_with_no_defect": "In24 Zn48 O84", "side_Å": 12.44, "film's_density_g/cm³": 6.17}, "charge": "−1", "hydrogen_is": "H on metal", "atoms_within_4_Å_of_the_defect_or_described_below,_by_their_numbers_in_this_cell,_xyz_in_Å": "H 156: 0.00 0.00 0.00; Zn 34: -0.83 1.41 0.22; In 17: -0.13 -1.94 -0.17; O 106: -0.24 -1.38 -2.24; O 110: -0.58 1.42 2.18; Zn 42: 2.58 -0.47 0.48; O 122: 2.42 1.20 -0.36; In 13: -0.06 -0.38 2.79; Zn 40: 0.33 0.31 -2.90; O 155: 2.06 -2.12 -0.46; O 103: -0.22 -2.29 1.96; O 143: -2.34 -2.01 0.04; O 107: -2.75 1.38 0.40; Zn 67: 1.56 2.81 0.10; O 153: -0.32 3.24 -0.21; O 135: 2.14 -0.29 2.46; Zn 25: -3.39 -0.44 -0.04; O 117: -0.02 2.23 -2.97; O 80: 2.34 0.05 -3.07; Zn 70: -2.61 1.65 2.42; Zn 36: 2.66 -1.72 -2.33; O 87: -2.83 -0.49 2.70", "about_this_form": ["This form came from a search for H on metal, which usually isn't the lowest at this charge: in r²SCAN a hydroxyl beside a metal–metal bond is often lower.", "The film doesn't go back once this defect is undone, so its changes include a lasting rearrangement."], "nuclei": [{"nucleus": "²H of atom 156", "is": "an H on metal", "neighbours_(and_how_many_O_each_metal_has)": "Zn at 1.65 Å (3 O), In at 1.95 Å (5 O); nearest O at 2.64 and 2.67 Å", "C_Q_MHz": {"r²SCAN": 0.069, "LAK": 0.071, "HSE06": 0.072}, "η": {"r²SCAN": 0.06, "LAK": 0.06, "HSE06": 0.06}}, {"nucleus": "¹⁷O of atom 103", "is": "the most changed O within 4 Å", "neighbours_(and_how_many_O_each_metal_has)": "Zn at 1.97 Å (4 O), In at 2.08 Å (4 O), In at 2.16 Å (5 O), In at 2.55 Å (6 O)", "from_the_defect_Å": 3.02, "in_the_perfect_film": "Zn at 1.95 Å (4 O), In at 2.15 Å (6 O), In at 2.23 Å (6 O), Zn at 2.46 Å (5 O), In at 2.48 Å (6 O)", "moved_from_there_Å": 0.24, "in_the_perfect_film_in_r²SCAN": {"C_Q_MHz": 2.19, "η": 0.61}, "C_Q_MHz": {"r²SCAN": 1.4, "LAK": -1.33, "HSE06": 1.48}, "η": {"r²SCAN": 0.95, "LAK": 0.93, "HSE06": 0.84}}, {"nucleus": "⁶⁷Zn of atom 34", "is": "the nearest metal to an H on metal", "neighbours": "O at 1.93, 1.95 and 1.98 Å; H at 1.65 Å; nearest metal Zn at 2.77 Å", "from_the_defect_Å": 1.65, "in_the_perfect_film": "O at 1.90, 1.92, 1.93 and 2.25 Å; nearest metal Zn at 2.83 Å", "moved_from_there_Å": 0.29, "in_the_perfect_film_in_r²SCAN": {"C_Q_MHz": 39.0, "η": 0.32}, "C_Q_MHz": {"r²SCAN": 13.2, "LAK": 13.7, "HSE06": 13.6}, "η": {"r²SCAN": 0.1, "LAK": 0.12, "HSE06": 0.11}}], "other_atoms_within_4_Å": {"columns": "the atom (and its neighbours), its distance from the defect in Å, C_Q in MHz in the perfect film in r²SCAN, the same here in r²SCAN, LAK and HSE06, and η here in r²SCAN", "rows": ["In 17 (5 O and 1 H, was 6 O) 1.95 80 106 105 109 0.43", "O 106 (In2Zn, was In2Zn2) 2.64 -2.82 -4.23 -4.00 4.45 0.99", "O 110 (In2Zn2) 2.67 3.08 -3.96 -3.75 -4.21 0.34", "Zn 42 (4 O, was 5 O) 2.67 -8.7 -18.2 -18.5 -19.0 0.97", "O 122 (Zn3, was Zn4) 2.73 2.29 4.94 4.66 5.11 0.54", "In 13 (4 O, was 6 O) 2.81 -174 -420 -417 -447 0.45", "Zn 40 (4 O) 2.93 -17.2 -20.7 -21.0 -22.0 0.57", "O 155 (InZn3) 2.99 -3.16 -2.45 -2.34 -2.55 0.79", "O 143 (In2Zn) 3.09 -3.22 3.36 3.12 3.54 0.48", "O 107 (Zn4) 3.10 -1.14 -1.35 -1.28 -1.36 0.42", "Zn 67 (4 O) 3.22 -16.5 20.3 20.7 20.8 0.71", "O 153 (InZn3) 3.26 3.59 -2.61 -2.45 -2.77 0.60", "O 135 (In3Zn, was In3Zn2) 3.27 1.23 2.35 2.21 2.50 0.20", "Zn 25 (4 O) 3.41 -31.9 -23.3 -23.6 -24.1 0.69", "O 117 (InZn3) 3.71 3.87 3.59 3.45 3.69 0.32", "O 80 (InZn3) 3.86 1.16 1.38 1.31 1.41 0.75", "Zn 70 (6 O, was 5 O) 3.92 10.5 -10.6 -11.0 -10.9 0.90", "Zn 36 (4 O) 3.93 21.6 19.4 19.8 19.8 0.49", "O 87 (In2Zn2) 3.94 2.86 -2.31 -2.23 -2.42 0.43"]}, "run_times": ["r²SCAN ground state, with core levels and field gradients, in VASP, 2 runs (156 to 157 atoms): 345 to 590 s each on 16 vCPUs (AMD EPYC).", "LAK ground state, with core levels and field gradients, in VASP (157 atoms): 621 s on 16 vCPUs (Intel Xeon).", "HSE06 ground state, with core levels and field gradients, in VASP (157 atoms): 1,976 s on 16 vCPUs (Intel Xeon)."]}